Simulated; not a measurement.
{"property": "charge levels of a point defect", "host": "fluorite CaF₂", "formula": "CaF2", "space_group": "Fm-3m", "defect": "an interstitial H", "symbol": "H_i", "method": "The defects' values and the gaps are calculated by DFT, and not measured. The main ones are the hybrid HSE06's, with PBE0's and r²SCAN's beside them where those were obtained. The program is the DFT code, a plane-wave PAW code, at 420 eV, with one mean-value k-point in each supercell. In every functional the cell is held at r²SCAN's lattice, and the host's sites and the distances between them are r²SCAN's. At each charge r²SCAN relaxed many starts in the small cell (sites, bonds made or broken, spins and random moves), and the best of those in the main cell. HSE06 then relaxed the best few at the charges that might be stable, with further starts where a carrier might settle on one atom. PBE0, whose gap is wider, relaxed HSE06's lowest states again. Charged cells have Kumagai and Oba's correction (Phys. Rev. B 89, 195205), by our own code, with the static permittivity. Band edges are the perfect crystal's in the same functional, a hybrid's from a coarse mesh plus r²SCAN's change to a fine one, and they aren't shifted to the measured gap. As a check of the size, r²SCAN's lowest structures were relaxed again in the large cell. There is no spin–orbit coupling, dispersion term or vibrational energy. Each run's spin is collinear and fixed. Open shells with no net spin were tried only on dangling bonds in a covalent crystal, or where some moments had turned over by themselves. Holes on separate anions were mostly tried only with parallel spins, so their net spin is undecided.", "known_error": "Against 60 measured levels of pairs, most of them in Si and none a deep one in an oxide, this method's HSE06 missed by 0.09 eV on average and by at most 0.42, so close levels or spins may be in the wrong order, and 14 of the 60 came out metastable or at or beyond a band's edge. Against 18 measured binding energies HSE06 missed by 0.21 eV on average and by at most 0.74, nearly always binding too strongly. Other functionals' values weren't checked against measurements. Levels in wide-gap oxides and nitrides are probably less sure, since they move with the share of exact exchange. The large cell moved about 95% of r²SCAN's levels and bindings by 0.09 eV or less, though it tends to move a layered host's further. Searching 61 defects again, with three times the random moves, found a lower state in HSE06 for 5 of them, by 0.2 to 0.5 eV, and at 7 of 183 stable charges.", "definitions": "Each charge has the lowest sites, shape and spin that were found for it, so a level may join states on unlike sites. Levels are thermodynamic. Stable charges, structures and unlabelled values are HSE06's. A level at or just beyond an edge is of a localised state, and may lie inside the real gap, above all where HSE06's is too narrow. Another functional's values are for the same charges, from its own valence band, and may lie outside its own gap. They're left out where no such state was obtained in it, or its lowest isn't counted. A state isn't counted if a carrier has over 30% of its weight spread on the far half of the atoms, so shallow, hydrogen-like levels are missing, and such a donor or acceptor shows as charged across the gap. Nor is one in which the host breaks down at an extreme charge, by joining its anions with more holes than the parts bring or by further atoms leaving their sites, though most that have a milder charge's shape do count, as do most pairs with v_O at +2. Such states weren't searched in full. A state's energy is its cell's less the perfect cell's, with its electrons exchanged at the valence band's top and no reservoir for its atoms. Its nearest atoms are in Å from its middle. An atom's moment is the spin in its share of the cell, which can be a neighbour's dangling bond's. A small v is a vacancy.", "band_gap_eV": {"HSE06": 9.45, "PBE0": 10.22, "r2SCAN": 8.03}, "stable_charges_in_HSE06": [1, -1], "charge_transition_levels": [{"transition": "(+1/-1)", "above_valence_band_eV": {"HSE06": 6.04, "PBE0": 6.43, "r2SCAN": 4.86, "r2SCAN_in_the_large_cell": 4.86}, "below_conduction_band_in_HSE06_eV": 3.41}], "levels_of_metastable_charges_between": [{"transition": "(+1/0)", "above_valence_band_eV": {"HSE06": 6.39, "PBE0": 6.77, "r2SCAN": 5.06, "r2SCAN_in_the_large_cell": 5.04}, "below_conduction_band_in_HSE06_eV": 3.06}, {"transition": "(0/-1)", "above_valence_band_eV": {"HSE06": 5.69, "PBE0": 6.09, "r2SCAN": 4.66, "r2SCAN_in_the_large_cell": 4.68}, "below_conduction_band_in_HSE06_eV": 3.76}], "states": [{"method": "HSE06", "charge": 1, "stable_for_fermi_levels_eV": [0.0, 6.04], "net_spin_μB": 0, "structure": "One H lies between the sites, with 2 F at 1.12 Å.", "energy_eV": {"HSE06": -19.612}, "of_which_Kumagai_Oba_correction_eV": 0.241, "nearest_atoms": ["H 0.00 0.00 0.00", "F -1.12 -0.01 -0.01", "F 1.12 0.01 0.00", "Ca 0.00 -1.60 -1.61", "Ca 0.01 1.61 1.60", "F -1.36 0.06 2.67", "F 1.36 -2.67 -0.06", "F -1.36 2.68 0.06", "F 1.36 -0.06 -2.68", "F -1.36 -2.69 -0.07", "F 1.37 0.07 2.69", "F -1.36 -0.06 -2.69", "F 1.37 2.69 0.06"]}, {"method": "HSE06", "charge": 0, "stable_for_fermi_levels_eV": null, "net_spin_μB": 1, "structure": "One H lies between the sites, with 8 F at 2.38 Å and 4 Ca at 2.73 Å. Its largest moments, in μB, are 0.82 on H.", "energy_eV": {"HSE06": -13.22}, "of_which_Kumagai_Oba_correction_eV": 0}, {"method": "HSE06", "charge": -1, "stable_for_fermi_levels_eV": [6.04, 9.45], "net_spin_μB": 0, "structure": "One H lies between the sites, with 8 F at 2.50 Å and 4 Ca at 2.58 to 2.59 Å.", "energy_eV": {"HSE06": -7.53}, "of_which_Kumagai_Oba_correction_eV": 0.199, "nearest_atoms": ["H 0.00 0.00 0.00", "F 1.44 1.44 -1.44", "F -1.44 1.44 -1.44", "F -1.44 -1.44 1.44", "F 1.44 -1.44 1.44", "F 1.44 1.44 1.44", "F -1.44 -1.45 -1.44", "F -1.44 1.44 1.44", "F 1.44 -1.44 -1.44", "Ca 0.00 2.58 0.00", "Ca 2.58 0.00 0.00", "Ca 0.00 0.00 -2.58", "Ca -2.59 0.00 0.00", "Ca 0.00 0.00 2.59", "Ca 0.00 -2.59 0.00"], "next_state_found": {"method": "HSE06", "higher_by_eV": {"HSE06": 0.12}, "net_spin_μB": 0, "structure": "One H lies on a 4-fold site of F, with 4 Ca at 2.19 to 2.33 Å and 3 F at 2.42 to 2.62 Å. One F lies between the sites, with 1 H at 2.42 Å, 7 F at 2.48 to 2.59 Å and 4 Ca at 2.51 to 2.67 Å. Those two atoms are 2.42 Å apart."}}], "search": {"charges_tried": [-3, -2, -1, 0, 1], "r2SCAN_relaxations_in_the_small_cell": 325, "r2SCAN_relaxations_in_the_main_cell": 25, "HSE06_relaxations": 10}, "host_crystal": {"lattice": "relaxed in r²SCAN", "primitive_cell_Å": ["2.7193 -2.7193 0.0000", "-2.7193 0.0000 -2.7193", "2.7193 2.7193 0.0000"], "atoms_Å": ["Ca 0.0000 0.0000 0.0000", "F 1.3596 -1.3596 -1.3596", "F 1.3596 1.3596 -1.3596"], "static_permittivity_in_r2SCAN_xx_yy_zz": [7.2, 7.2, 7.2], "supercells": {"small": {"atoms": 72, "nearest_image_Å": 10.2}, "main": {"atoms": 120, "nearest_image_Å": 12.8, "matrix": [[-4, -3, -1], [-2, 2, 1], [-2, -3, -4]], "k_point": [0.23, -0.23, 0.25]}, "large": {"atoms": 240, "nearest_image_Å": 16.3}}}, "notes_on_the_results": {"notes_with_values_in_HSE06_unless_they_name_another_method": ["In HSE06 the host traps a hole by itself, 0.40 eV from the band's edge, so a further one that a defect holds no more than 0.05 eV deeper isn't counted."]}, "run_times": ["search of many r²SCAN relaxations, four at a time, in the small cell, 5 runs (73 atoms): 378 to 2,126 s each on 16 vCPUs (AMD EPYC).", "r²SCAN relaxation, in the main cell, 26 runs: 36 to 199 s each on 8 vCPUs (AMD EPYC).", "HSE06 band edges, in the primitive cell (3 atoms): 7 s on 32 vCPUs (AMD EPYC).", "r²SCAN band edges, in the primitive cell, 2 runs (3 atoms): 5 to 17 s each on 32 vCPUs (AMD EPYC).", "HSE06 relaxation, in the main cell, 11 runs: 5 to 15 s each on one H100.", "r²SCAN relaxation, in the large cell, 5 runs: 4 to 8 s each on one H100.", "PBE0 relaxation, in the main cell, 5 runs: 5 to 7 s each on one H100.", "PBE0 band edges, in the primitive cell (3 atoms): 6 s on 32 vCPUs (AMD EPYC)."]}